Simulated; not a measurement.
{"formula": "Y3Cu4Si4", "space_group": "Immm", "property": "optical response and colour of a metal", "method": {"name": "r²SCAN", "program": "dft", "known_error": "In our tests on 21 metals, its reflectance near 633 nm missed the measured one by 4 percentage points in the median, but by 19 to 28 in copper, TiN and AuAl₂, and in an earlier test by 38 in VN."}, "notes": ["The spectrum is that of independent particles, without local fields or spin–orbit coupling. The free electrons' damping isn't calculated, but taken as 0.1 eV. The transitions between bands are smeared by 0.1 eV, and their lifetimes, which would smooth peaks and dips, are left out.", "A reflectance is a flat surface's at normal incidence, and the colour is that of its mirror reflection in daylight. They and ε are means over polarisations. The film is free-standing and has that mean ε, and the sunlight is AM1.5G. The sphere is far smaller than the wavelength, and a value for a range is a mean over photon energy. The dip is the lowest clear local minimum from 390 to 750 nm, and its place is only rough.", "r²SCAN puts the filled d bands of Cu too high, so any transitions from them begin too low, in a true metal by some tenths of an eV.", "The lowest plasmon is taken as the first energy at which ε₁ rises through zero with an ε₂ under 2, or under 5 if that zero is sharp. The strongest peak of energy loss can lie far higher. Over 8 eV ε₁ often grazes zero, so the plasmon can be many eV wide, and another zero could have counted. Its energy hasn't been tested against measurement.", "The remaining notes are on the crystal's structure and ground state.", "A crystal with this formula and space group has been made, but this one began from another, predicted structure, and needn't have the same arrangement of atoms."], "values": {"unscreened_plasma_energy_of_free_electrons_eV": 3.73, "least_unscreened_plasma_energy_over_polarisations_eV": 3.17, "polarisation_of_plasmon_and_onset": "along a", "lowest_plasmon_eV": 15.56, "interband_onset_eV": null, "reflectance_percent": {"450 nm": 36, "550 nm": 39, "633 nm": 48, "650 nm": 49}, "permittivity_at_633_nm": {"ε1": -0.72, "ε2": 11}, "dip_in_reflectance": {"wavelength_nm": 480, "reflectance_percent": 35}, "interband_ε2": {"0.5 eV": 69, "0.75 eV": 43, "1 eV": 30, "1.25 eV": 21, "1.5 eV": 14, "2 eV": 10, "3 eV": 10, "5 eV": 9.9}, "plasmonic_quality_−ε1/ε2_at_633_nm": 0.07, "colour_CIELAB": {"L*": 70, "a*": 7, "b*": 6, "C*": 9}, "sunlight_absorbed_by_an_opaque_piece_percent": 47, "daylight_through_a_10_nm_film_percent": 42, "width_of_hyperbolic_range_eV": 0.0, "absorption_of_a_small_sphere_in_water_um2_per_um3": {"400 to 700 nm": 19, "700 to 1350 nm": 7.2}, "mean_interband_ε2_from_800_to_2500_nm": 33}, "structure": {"cell": {"a": 4.014, "b": 4, "c": 23.655}, "sites": [["Y", "2a", 0, 0, 0], ["Y", "4j", 0.5, 0, 0.1494], ["Cu", "4i", 0, 0, 0.2503], ["Cu", "4j", 0.5, 0, 0.4037], ["Si", "4i", 0, 0, 0.4498], ["Si", "4j", 0.5, 0, 0.3063]], "relaxed_in": "r²SCAN", "starting_structure": "a guess, made by putting other elements into a known structure and scaling its cell"}, "ground_state": {"method": "r²SCAN", "program": "dft", "energy_above_hull_meV_per_atom": 0, "magnetic_order": "none"}, "notes_on_the_results": {"notes": ["The free electrons' plasma energy is 3.73 eV (4.1 along a, 3.9 along b and 3.2 along c). The plasmon is given for light polarised along a, where the crystal conducts best. That polarisation's ε₁ first rises through zero at 1.68 eV, but with an ε₂ of 10 that is too damped to count as a plasmon. The lowest zero that is sharp, or has little loss, is the plasmon at 15.56 eV.", "Up to 8 eV, the mean ε₂ of the transitions between bands has a local peak of 11 at 4.0 eV. For light polarised along a, the ε₂ of the transitions between bands is already over 1 at 0.3 eV, the lowest energy that is looked at, so no onset is given. A clear window, in which it stays under 1 just above the plasmon, is looked for only where the plasmon lies under 5 eV.", "At 633 nm, by axis, ε is 2.6 + 13i along a, 1.1 + 12i along b and −5.9 + 7.9i along c. Depending on the polarisation, it reflects 43% along a, 44% along b and 59% along c, a contrast of 16 points.", "Between 0.5 and 5 eV, a small sphere of it in water absorbs with its most prominent peak at 2.15 eV, where its cross-section for each volume is 23 μm² per μm³ and ε is −2.3 + 5.8i for the polarisation that absorbs most. By 5 eV that cross-section has risen further, to 50. The sphere's plasmon needs ε₁ near −3.5 and a small ε₂.", "From 0.96 eV to 2.26 eV, ε₁ is negative for one polarisation and positive for another, and that is the widest of several such stretches. But to count as hyperbolic it has to be larger in size than ε₂ in both, and no such range is 0.05 eV wide. Within that stretch it comes nearest at 1.20 eV, where ε is −12 + 20i along a, 6.8 + 19i along b and −29 + 31i along c."]}, "run_times": {"this_property": ["r²SCAN single point with independent-particle optics (11 atoms, 324 k-points, 162-point k-mesh for the optics, 137 bands, k·p interpolation between the k-points): 2.1 min on 4 vCPUs (Intel Xeon)."]}}